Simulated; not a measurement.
{"formula": "Rb2GaBS4", "space_group": "Fddd", "property": "band gap", "method": {"name": "HSE06, without phonons or spin–orbit coupling, but for the values that name the coupling", "program": "dft", "known_error": "In our tests on 150 semiconductors to which it gave 1 to 4 eV, HSE06 missed the measured gap by 0.3 eV on average, and was up to about 1 eV too narrow in ionic ones."}, "notes": ["HSE06's band edges were sought on its k-mesh, at points where the ground state's bands lie at or near their edges, and where its own levels pointed to a narrower gap. So a place that symmetry doesn't fix is usually taken from those bands, and is only rough.", "Coordinates of k are in the reciprocal axes of the conventional cell."], "structure": {"origin_choice": 2, "cell": {"a": 5.617, "b": 12.898, "c": 22.729}, "sites": [["Rb", "16g", 0.125, 0.125, 0.445], ["Ga", "8a", 0.125, 0.125, 0.125], ["B", "8b", 0.125, 0.125, 0.625], ["S", "32h", 0.0856, 0.2898, 0.9243]], "relaxed_in": "r²SCAN+rVV10", "starting_structure": "a calculated one from the Alexandria database"}, "values": {"band_gap_eV": 3.94, "gap_type": "indirect", "valence_top_at": "Γ", "conduction_bottom_at": "near k = (0.36, 1, 1)", "least_direct_gap_eV": 4.08, "least_direct_gap_at": "Γ", "band_gap_with_spin_orbit_eV": 3.94}, "ground_state": {"method": "r²SCAN+rVV10", "program": "dft", "energy_above_hull_meV_per_atom": 63, "band_gap_eV": 3.17, "magnetic_order": "none"}, "notes_on_the_results": {"notes": ["Spin–orbit coupling doesn't change the gap in r²SCAN on this structure, and so is taken not to change HSE06's."]}, "run_times": {"this_property": ["HSE06 single point with band energies (16 atoms, 15 k-points, bands at 7 k-points): 22 s on 16 vCPUs (Intel Xeon).", "r²SCAN single point, 2 runs (16 atoms): 7 s (20 k-points) and 24 s (120 k-points) on 4 vCPUs (Intel Xeon).", "r²SCAN single point with band energies (16 atoms, 20 k-points, bands at 42 k-points): 10 s on 16 vCPUs (Intel Xeon).", "r²SCAN single point with band energies (16 atoms, 20 k-points, bands at 17 k-points): 12 s on 4 vCPUs (Intel Xeon).", "r²SCAN+SOC single point with band energies (16 atoms, 20 k-points, with a search for the band edges over many further k-points): 29 s on 16 vCPUs (Intel Xeon).", "Together these used 19 vCPU-minutes.", "Of these, the runs added for a study of the band edges with spin–orbit coupling (methods run: r²SCAN, r²SCAN+SOC) used 13 vCPU-minutes.", "A calculation may also rest on runs that weren't added for it."]}}